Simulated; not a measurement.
{"formula": "TmFeO3", "space_group": "P6_3cm", "property": "effective masses", "method": {"name": "r²SCAN+U without spin–orbit coupling or phonons, as the bare bands' conductivity masses, averaged over each edge's carriers at 300 K", "program": "Our DFT code and BoltzTraP2 26.3.1"}, "notes": ["A carrier's mass is the harmonic mean over directions.", "The distance to the next band is the least at one k-point, among the states within 0.1 eV of the edge.", "The masses are averaged over magnetic domains.", "Real 4f levels, which are left out, can lie within the gap, and then take the place of a band edge.", "The moments are held in their order, which a real crystal may have lost at 300 K. Another order, even of nearly the same energy, can halve or double a heavy mass.", "Values are capped at 50 mₑ. A heavier mass is only rough, and the interpolation's noise can make it far too light.", "These masses can depend strongly on the U, and with the same U two codes differed by a quarter in one of our tests. Real carriers in such a crystal may hop as small polarons, which are left out.", "The remaining notes are on the crystal's structure and ground state.", "Tm is calculated as trivalent, with its 4f electrons held in the core, so their moment and levels are left out. Its PAW file is pslibrary's, regenerated with an added f projector that was set by agreement with VASP.", "Tm's empty 4f level may really lie below the conduction band, and narrow the gap.", "In our tests on oxides, the gap in r²SCAN with a U missed measured ones by 0.5 eV on average, and was about as often too wide as too narrow.", "r²SCAN+U can choose the wrong magnetic order, or give one to a crystal that really has none."], "caution": "Some of these results are doubtful; see the notes after them.", "structure": {"cell": {"a": 5.985, "c": 11.676}, "sites": [["Tm", "2a", 0, 0, 0], ["Tm", "4b", "1/3", "2/3", 0.0437], ["Fe", "6c", 0.3339, 0, 0.2756], ["O", "2a", 0, 0, 0.2999], ["O", "4b", "1/3", "2/3", 0.2552], ["O", "6c", 0.3049, 0, 0.1101], ["O", "6c", 0.3615, 0, 0.4398]], "relaxed_in": "r²SCAN+U (U = 2.5 eV on Fe)", "starting_structure": "a calculated one from the Materials Project"}, "values": {"electron_mass_mₑ": 6.6, "electron_masses_by_direction_mₑ": {"in the ab plane": 4.4, "along c": "over 50"}, "electron_density_of_states_mass_mₑ": 16, "effective_density_of_conduction_states_at_300_K_per_cm3": 1.7e+21, "distance_to_the_next_conduction_band_of_its_spin_eV": 0.0, "hole_mass_mₑ": 3.8, "hole_masses_by_direction_mₑ": {"in the ab plane": 5.0, "along c": 2.6}, "hole_density_of_states_mass_mₑ": 11, "effective_density_of_valence_states_at_300_K_per_cm3": 8.9e+20, "distance_to_the_next_valence_band_of_its_spin_eV": 0.0}, "ground_state": {"method": "r²SCAN+U", "program": "our DFT code", "energy_above_hull_meV_per_atom": 5, "magnetic_order_without_4f_moments": "antiferromagnetic", "kind_of_order_is_decided_in_this_method": false}, "notes_on_the_results": {"notes": ["Electrons: 4.44 mₑ in the ab plane and 260 along c, with a harmonic mean of 6.60. Their density-of-states mass, with all bands and valleys, is 16.4 mₑ. At the edge's own wavevector, the next band of its spin lies 0.01 eV higher. Among the states within 0.1 eV of the edge, that vertical distance falls to zero.", "The magnetic cell is twice as large as the crystal's primitive cell. That folds the bands, so the next band can be the same one, brought from another wavevector.", "The remaining notes are on the crystal's structure and ground state.", "The crystal lies 5 meV per atom above another structure of this formula, a measured one (COD 2107088) in space group Pnma.", "The magnetic order is undecided, since the lowest states are too close to rank with confidence.", "In rougher runs, whose k-points may differ, another magnetic order lies only 0.1 meV per Fe above the one that is given, and has a gap in r²SCAN+U that is about 0.4 eV narrower.", "A non-collinear magnetic order, of which none was calculated, is likely to be lower.", "In its magnetic order, a distortion shifts atoms by up to 0.02 Å, which is averaged out in the structure that is given."], "on_the_method": {"known_error": "We have no test on magnets or on bands as narrow as its electrons' and holes', whose masses depend strongly on the functional and the U, and whose real carriers often hop as small polarons."}}, "run_times": {"this_property": ["Our DFT code, r²SCAN+U single point with band energies, 11 runs (60 atoms, 60 k-points, spin-polarised): from 53 s (bands at 2 k-points) to 9.3 min (bands at 160 k-points) on 16 vCPUs (AMD EPYC), summing to 65 min.", "BoltzTraP2, band interpolation and Boltzmann transport (60 atoms, 28 bands, 624 irreducible k-points): 18 s on 4 vCPUs (AMD EPYC).", "Together these used 17 vCPU-hours."]}}